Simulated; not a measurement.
{"formula": "CaCd3F8", "space_group": "Pm-3m", "property": "Bader charges", "method": {"name": "r²SCAN, with Bader's analysis of the density", "program": "our DFT code", "known_error": "In our tests on over 100 crystals, our DFT code's and VASP's mean charges of an element differed by 0.01 e in the median, and by about 0.3 e at most, in perchlorates, where our DFT code's match a calculation with all the electrons."}, "notes": ["A Bader charge is not an oxidation state: in a salt it's usually smaller, and in an alloy it also counts how the atoms share the space.", "Our own script averages the atoms' charges, and gives any maximum of the density on a bond between two like atoms of a non-metal or metalloid to those atoms.", "The remaining notes are on the crystal's structure and ground state.", "The gap of a halide in r²SCAN is typically 25 to 35% too narrow, by our tests."], "structure": {"cell": {"a": 5.402}, "sites": [["Ca", "1a", 0, 0, 0], ["Cd", "3c", 0, 0.5, 0.5], ["F", "8g", 0.2504, 0.2504, 0.2504]], "relaxed_in": "r²SCAN", "starting_structure": "a calculated one from the Alexandria database"}, "values": {"mean_charges_e": {"Ca": 1.69, "Cd": 1.53, "F": -0.79}, "mean_basin_volumes_Å3": {"Ca": 11.2, "Cd": 13.7, "F": 13.2}}, "ground_state": {"method": "r²SCAN", "program": "our DFT code", "energy_above_hull_meV_per_atom": 2, "magnetic_order": "none"}, "run_times": {"this_property": ["Our DFT code, r²SCAN single point with Bader charges (12 atoms, 256 k-points): 4 s on 4 vCPUs (AMD EPYC)."]}}